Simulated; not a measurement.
{"formula": "V2Ru2Ga", "space_group": "Cmcm", "property": "relaxed structure and formation energy", "method": {"name": "r²SCAN", "program": "dft", "known_error": "On magnetic metals in our tests, it missed measured formation enthalpies by 0.08 eV per atom and volumes by 2% on average. Its competing phases and elements may have used any of our builds. Put on one zero, their energies agreed within 0.13 meV per atom in nine of ten, but about one magnetic run in fifty ended in another state."}, "notes": ["A learned potential took the relaxation's first steps, and DFT finished it. No distortion of lower symmetry was looked for, except any that an order of spins or orbitals brings, so the crystal may be unstable against one.", "The hull is built from a list of measured and predicted phases of these elements, in the same method. Most of those were relaxed by a learned potential and then loosely by DFT, which in a few left the potential's cell as it was.", "In our tests the cohesive energies of 22 transition metals missed by 0.4 eV per atom on average, and a compound carries its elements' errors in proportion.", "The states at the Fermi level are averaged over about 0.1 eV.", "A label such as V1 counts that element's sites, in the structure's order.", "The formation energy is relative to bcc V, hcp Ru and α-Ga.", "Our list of phases has no other structure of this formula, so none was compared."], "caution": "Some of these results are doubtful; see the notes after them.", "values": {"formation_energy_eV_per_atom": -0.407, "energy_above_hull_meV_per_atom": 79, "cohesive_energy_eV_per_atom": 5.36, "band_gap_eV": 0.0, "states_at_fermi_level_per_eV_per_atom": 0.37, "unenhanced_sommerfeld_coefficient_mJ_per_K2_per_mol_of_atoms": 0.88, "density_g_per_cm3": 9.27, "volume_Å3_per_atom": 13.38, "magnetic_order": "antiferromagnetic", "kind_of_order_is_decided_in_this_method": false, "net_moment_μB_per_formula_unit": 0.0, "dimensions_of_bonding": 3, "is_polar": false, "nearest_neighbours_Å": {"V–Ru": 2.52, "Ru–Ga": 2.58}, "neighbours": {"V1": "8 Ru (2 at 2.52, 2 at 2.57 and 4 at 2.58 Å), 2 Ga at 2.97 Å and 4 V (2 at 3.01 and 2 at 3.04 Å)", "V2": "4 Ru (2 at 2.58 and 2 at 3.08 Å), 6 V (4 at 2.58 and 2 at 3.01 Å) and 4 Ga (2 at 2.65 and 2 at 2.91 Å)", "Ru1": "6 V (2 at 2.57 and 4 at 2.58 Å), 2 Ga at 2.68 Å and 6 Ru (2 at 2.88, 2 at 3.00 and 2 at 3.01 Å)", "Ru2": "6 V (2 at 2.52, 2 at 2.58 and 2 at 3.08 Å), 4 Ga at 2.58 Å and 4 Ru (2 at 3.00 and 2 at 3.01 Å)", "Ga": "6 Ru (4 at 2.58 and 2 at 2.68 Å), 6 V (2 at 2.65, 2 at 2.91 and 2 at 2.97 Å) and 2 Ga at 3.01 Å"}, "lowest_mixture_of_other_formulas": [{"formula": "Ru2VGa", "space_group": "Fm-3m", "share_of_atoms": 0.648, "formation_energy_eV_per_atom": -0.554, "structure_is_from": "the Materials Project"}, {"formula": "V5Ru2", "space_group": "C2/m", "share_of_atoms": 0.2, "formation_energy_eV_per_atom": -0.361, "structure_is_by_analogy": true}, {"formula": "V5RuGa2", "space_group": "P-4m2", "share_of_atoms": 0.152, "formation_energy_eV_per_atom": -0.364, "structure_is_by_analogy": true}], "energy_above_that_mixture_meV_per_atom": 79}, "structure": {"cell": {"a": 3.011, "b": 21.22, "c": 4.189}, "sites": [["V", "4c", 0, 0.0519, 0.25], ["V", "4c", 0, 0.2461, 0.25], ["Ru", "4c", 0, 0.4536, 0.25], ["Ru", "4c", 0, 0.6473, 0.25], ["Ga", "4c", 0, 0.8489, 0.25]], "relaxed_in": "r²SCAN", "before_relaxation": {"source": "a calculated one from the Alexandria database", "space_group": "Cmcm", "cell": {"a": 3.034, "b": 21.408, "c": 4.21}, "sites": [["V", "4c", 0, 0.0514, 0.25], ["V", "4c", 0, 0.2462, 0.25], ["Ru", "4c", 0, 0.4531, 0.25], ["Ru", "4c", 0, 0.6479, 0.25], ["Ga", "4c", 0, 0.8485, 0.25]]}}, "notes_on_the_results": {"notes": ["The magnetic order is undecided, since the lowest states are too close to rank with confidence. Only some starts reach its moments, and DFT often gives such a metal moments that the real one lacks, so this one's may not be real."]}, "run_times": {"relaxation_and_ground_state": ["The learned potential PET-OMat, first guess at the structure, which DFT may not use (10 atoms): 12 s on 4 vCPUs (Intel Xeon).", "r²SCAN single point, 11 runs (10 atoms): from 12 s (80 k-points, spin-polarised) to 40 s (336 k-points, spin-polarised, light settings) on 4 vCPUs, summing to 4.4 min.", "r²SCAN single point, 5 runs (spin-polarised): from 18 s (20 atoms, 168 k-points, light settings) to 40 s (20 atoms, 192 k-points, light settings) on 16 vCPUs (AMD EPYC), summing to 2.2 min.", "r²SCAN relaxation, 4 runs (10 atoms): from 12 s (384 k-points, spin-polarised, 6 steps) to 57 s (720 k-points, spin-polarised, 5 steps) on 16 vCPUs (AMD EPYC), summing to 1.8 min.", "r²SCAN single point with band energies (10 atoms, 720 k-points, bands at 346 k-points, spin-polarised): 46 s on 16 vCPUs (AMD EPYC).", "Together these used 96 vCPU-minutes."]}}